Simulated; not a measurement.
{"property": "binding energies and charge levels of a defect pair", "host": "monoclinic ZrO₂", "formula": "ZrO2", "space_group": "P2_1/c", "defect": "Cl on a site of O next to Mg on a site of Zr", "symbol": "Cl_O–Mg_Zr", "method": "The defects' values and the gaps are calculated by DFT, and not measured. The main ones are the hybrid HSE06's, with PBE0's and r²SCAN's beside them where those were obtained. The program is the DFT code, a plane-wave PAW code, at 420 eV, with one mean-value k-point in each supercell. In every functional the cell is held at r²SCAN's lattice, and the host's sites and the distances between them are r²SCAN's. At each charge r²SCAN relaxed many starts in the small cell (sites, bonds made or broken, spins and random moves), and the best of those in the main cell. HSE06 then relaxed the best few at the charges that might be stable, with further starts where a carrier might settle on one atom. PBE0, whose gap is wider, relaxed HSE06's lowest states again. Charged cells have Kumagai and Oba's correction (Phys. Rev. B 89, 195205), by our own code, with the static permittivity. Band edges are the perfect crystal's in the same functional, a hybrid's from a coarse mesh plus r²SCAN's change to a fine one, and they aren't shifted to the measured gap. As a check of the size, r²SCAN's lowest structures were relaxed again in the large cell. There is no spin–orbit coupling, dispersion term or vibrational energy. Each run's spin is collinear and fixed. Open shells with no net spin were tried only on dangling bonds in a covalent crystal, or where some moments had turned over by themselves. Holes on separate anions were mostly tried only with parallel spins, so their net spin is undecided.", "known_error": "Against 60 measured levels of pairs, most of them in Si and none a deep one in an oxide, this method's HSE06 missed by 0.09 eV on average and by at most 0.42, so close levels or spins may be in the wrong order, and 14 of the 60 came out metastable or at or beyond a band's edge. Against 18 measured binding energies HSE06 missed by 0.21 eV on average and by at most 0.74, nearly always binding too strongly. Other functionals' values weren't checked against measurements. Levels in wide-gap oxides and nitrides are probably less sure, since they move with the share of exact exchange. The large cell moved about 95% of r²SCAN's levels and bindings by 0.09 eV or less, though it tends to move a layered host's further. Searching 61 defects again, with three times the random moves, found a lower state in HSE06 for 5 of them, by 0.2 to 0.5 eV, and at 7 of 183 stable charges.", "definitions": "The two parts are nearest neighbours of their kinds of site, and an interstitial lies beside its partner or on an atom beside it. A binding energy is the separate parts' energy less the pair's, so it's positive where they attract. At a fixed charge the parts share it in the cheapest way that their counted states allow, which may leave a hole (h⁺) or an electron (e⁻) to the crystal. At a given Fermi level each has its own stable charge, and electrons come and go at that level. A neutral defect is the lowest of its neutral state and its charged ones with their carriers given to the crystal, at the band's edge or self-trapped. Each charge has the lowest sites, shape and spin that were found for it, so a level may join states on unlike sites. Levels are thermodynamic. Stable charges, structures and unlabelled values are HSE06's. A level at or just beyond an edge is of a localised state, and may lie inside the real gap, above all where HSE06's is too narrow. Another functional's values are for the same charges, from its own valence band, and may lie outside its own gap. They're left out where no such state was obtained in it, or its lowest isn't counted. A state isn't counted if a carrier has over 30% of its weight spread on the far half of the atoms, so shallow, hydrogen-like levels are missing, and such a donor or acceptor shows as charged across the gap. Nor is one in which the host breaks down at an extreme charge, by joining its anions with more holes than the parts bring or by further atoms leaving their sites, though most that have a milder charge's shape do count, as do most pairs with v_O at +2. Such states weren't searched in full. A state's energy is its cell's less the perfect cell's, with its electrons exchanged at the valence band's top and no reservoir for its atoms. Its nearest atoms are in Å from its middle. An atom's moment is the spin in its share of the cell, which can be a neighbour's dangling bond's. A small v is a vacancy.", "notes_with_values_in_HSE06_unless_they_name_another_method": ["Some of these results are doubtful; see the notes after them."], "band_gap_eV": {"HSE06": 5.21, "PBE0": 5.97, "r2SCAN": 4.16}, "binding_energies": {"at_fixed_charge": [{"reaction": "Cl_O(+3) + Mg_Zr(0) → Cl_O–Mg_Zr(+3)", "doubt": "Undecided, since in HSE06 it would move by -0.8 eV with the rearranged states that aren't counted.", "binding_eV": {"HSE06": 1.56, "PBE0": 1.56, "r2SCAN": 1.53, "r2SCAN_in_the_large_cell": 1.5}}, {"reaction": "Cl_O(+1) + Mg_Zr(0) → Cl_O–Mg_Zr(+1)", "binding_eV": {"HSE06": 1.33, "PBE0": 1.33, "r2SCAN": 1.38, "r2SCAN_in_the_large_cell": 1.39}}, {"reaction": "Cl_O(+1) + Mg_Zr(-2) → Cl_O–Mg_Zr(-1)", "binding_eV": {"HSE06": 1.66, "PBE0": 1.66, "r2SCAN": 1.59, "r2SCAN_in_the_large_cell": 1.6}}, {"reaction": "Cl_O(0) + Mg_Zr(-2) → Cl_O–Mg_Zr(-2)", "binding_eV": {"HSE06": 1.33, "PBE0": 1.33, "r2SCAN": 1.29, "r2SCAN_in_the_large_cell": 1.31}}], "by_fermi_level_in_HSE06": [{"fermi_level": "the host's own trapped hole's", "reaction": "Cl_O(+3) + Mg_Zr(+2) + 2 e⁻ → Cl_O–Mg_Zr(+3)", "doubt": "Undecided, since in HSE06 it would move by -1.5 eV with the rearranged states that aren't counted.", "binding_eV": {"HSE06": 1.01}}, {"fermi_level": "mid-gap", "reaction": "Cl_O(+1) + Mg_Zr(-2) → Cl_O–Mg_Zr(-1)", "binding_eV": {"HSE06": 1.66}}, {"fermi_level": "the conduction band's bottom", "reaction": "Cl_O(-1) + Mg_Zr(-2) → Cl_O–Mg_Zr(-2) + e⁻", "binding_eV": {"HSE06": 1.22}}], "between_neutral_defects_in_HSE06": {"binding_eV": {"HSE06": 4.68}, "with_their_carriers_in_the_crystal": []}}, "stable_charges_in_HSE06": [3, 1, -1, -2], "charge_transition_levels": [{"transition": "(+3/+1)", "above_valence_band_eV": {"HSE06": 0.67, "PBE0": 1.04, "r2SCAN": -0.11, "r2SCAN_in_the_large_cell": -0.12}, "below_conduction_band_in_HSE06_eV": 4.54}, {"transition": "(+1/-1)", "above_valence_band_eV": {"HSE06": 1.19, "PBE0": 1.58, "r2SCAN": 0.46, "r2SCAN_in_the_large_cell": 0.47}, "below_conduction_band_in_HSE06_eV": 4.01}, {"transition": "(-1/-2)", "above_valence_band_eV": {"HSE06": 5.18, "PBE0": 5.59, "r2SCAN": 4.35, "r2SCAN_in_the_large_cell": 4.33}, "below_conduction_band_in_HSE06_eV": 0.03}], "levels_of_metastable_charges_between": [{"transition": "(+3/+2)", "above_valence_band_eV": {"HSE06": 1.08, "r2SCAN": 0.15}, "below_conduction_band_in_HSE06_eV": 4.13}, {"transition": "(+2/+1)", "above_valence_band_eV": {"HSE06": 0.25, "r2SCAN": -0.36}, "below_conduction_band_in_HSE06_eV": 4.96}, {"transition": "(+1/0)", "above_valence_band_eV": {"HSE06": 1.51, "r2SCAN": 0.66}, "below_conduction_band_in_HSE06_eV": 3.7}, {"transition": "(0/-1)", "above_valence_band_eV": {"HSE06": 0.88, "r2SCAN": 0.25}, "below_conduction_band_in_HSE06_eV": 4.33}], "parts_alone": {"Cl_O": {"stable_charges_in_HSE06": [3, 1, 0, -1], "charge_transition_levels": [{"transition": "(+3/+1)", "above_valence_band_eV": {"HSE06": 0.55, "PBE0": 0.93, "r2SCAN": -0.18, "r2SCAN_in_the_large_cell": -0.17}, "below_conduction_band_in_HSE06_eV": 4.65}, {"transition": "(+1/0)", "above_valence_band_eV": {"HSE06": 4.86, "PBE0": 5.26, "r2SCAN": 4.05, "r2SCAN_in_the_large_cell": 4.04}, "below_conduction_band_in_HSE06_eV": 0.35}, {"transition": "(0/-1)", "above_valence_band_eV": {"HSE06": 5.1, "PBE0": 5.52, "r2SCAN": 4.22, "r2SCAN_in_the_large_cell": 4.22}, "below_conduction_band_in_HSE06_eV": 0.11}], "levels_of_metastable_charges_between": [{"transition": "(+3/+2)", "above_valence_band_eV": {"HSE06": 0.73, "PBE0": 1.1, "r2SCAN": -0.15, "r2SCAN_in_the_large_cell": -0.14}, "below_conduction_band_in_HSE06_eV": 4.48}, {"transition": "(+2/+1)", "above_valence_band_eV": {"HSE06": 0.37, "PBE0": 0.75, "r2SCAN": -0.22, "r2SCAN_in_the_large_cell": -0.21}, "below_conduction_band_in_HSE06_eV": 4.83}]}, "Mg_Zr": {"stable_charges_in_HSE06": [2, 1, 0, -2], "charge_transition_levels": [{"transition": "(+2/+1)", "above_valence_band_eV": {"HSE06": 0.23, "PBE0": 0.61}, "below_conduction_band_in_HSE06_eV": 4.98}, {"transition": "(+1/0)", "above_valence_band_eV": {"HSE06": 0.66, "PBE0": 1.04}, "below_conduction_band_in_HSE06_eV": 4.55}, {"transition": "(0/-2)", "above_valence_band_eV": {"HSE06": 1.36, "PBE0": 1.74, "r2SCAN": 0.57, "r2SCAN_in_the_large_cell": 0.57}, "below_conduction_band_in_HSE06_eV": 3.85}], "levels_of_metastable_charges_between": [{"transition": "(0/-1)", "above_valence_band_eV": {"HSE06": 1.71, "PBE0": 2.09, "r2SCAN": 0.77, "r2SCAN_in_the_large_cell": 0.79}, "below_conduction_band_in_HSE06_eV": 3.5}, {"transition": "(-1/-2)", "above_valence_band_eV": {"HSE06": 1.0, "PBE0": 1.39, "r2SCAN": 0.36, "r2SCAN_in_the_large_cell": 0.35}, "below_conduction_band_in_HSE06_eV": 4.2}]}}, "states": [{"method": "HSE06", "charge": 3, "stable_for_fermi_levels_eV": [0.0, 0.67], "net_spin_μB": 0, "structure": "One Cl lies between the sites, with 2 O at 1.58 to 1.59 Å, 1 Mg at 2.46 Å and 3 Zr at 2.88 to 3.14 Å. One Mg lies 0.76 Å from a 7-fold site of Zr, with 5 O at 1.94 to 2.19 Å and 1 Cl at 2.46 Å. A 3-fold site of O is empty, 3.01 Å from the Cl and 2.60 Å from the Mg. Those two atoms are 2.46 Å apart. Of the host's other atoms, these have drawn apart: Zr–O from 2.05 to 2.87 Å.", "energy_eV": {"HSE06": 1751.966}, "of_which_Kumagai_Oba_correction_eV": 0.545, "nearest_atoms": ["Cl 1.03 0.13 -1.24", "Mg -1.26 0.36 -0.36", "O 0.70 -1.37 -0.86", "O 0.81 0.87 0.15", "O -1.96 -1.00 0.83", "O -1.32 1.75 -1.76", "O -1.75 1.80 0.95", "O -1.67 -0.91 -1.97", "Zr 2.15 0.65 1.99", "Zr -1.12 -2.16 2.39", "O 1.59 2.06 -2.54", "O 1.11 -0.55 -3.57", "O -0.10 -1.13 3.94", "O 0.73 1.95 2.56", "O 0.75 -3.00 2.52", "O -3.91 1.20 -0.04", "O 3.54 -0.93 -1.98", "Zr 2.88 0.59 -3.40", "O 3.01 -0.94 0.65", "Zr -2.82 2.83 -0.74", "O 2.67 -0.84 3.29"], "next_state_found": {"method": "HSE06", "higher_by_eV": {"HSE06": 0.34}, "net_spin_μB": 0, "structure": "One Cl lies 0.91 Å from a 3-fold site of O, with 1 O at 1.64 Å, 1 Mg at 2.35 Å and 3 Zr at 2.67 to 3.13 Å. One Mg lies 0.84 Å from a 7-fold site of Zr, with 4 O at 1.93 to 2.08 Å and 1 Cl at 2.35 Å. Those two atoms are 2.35 Å apart. Of the host's other atoms, these have drawn together: O–O from 2.80 to 1.46 Å."}}, {"method": "HSE06", "charge": 2, "stable_for_fermi_levels_eV": null, "net_spin_μB": 1, "structure": "One Mg lies 0.57 Å from a 7-fold site of Zr, with 6 O at 1.99 to 2.43 Å and 1 Cl at 2.42 Å. One Cl lies between the sites, with 1 O at 1.66 Å, 1 Mg at 2.42 Å and 2 Zr at 2.81 to 3.02 Å. A 3-fold site of O is empty, 2.53 Å from the Mg and 1.48 Å from the Cl. Those two atoms are 2.42 Å apart. Its largest moments, in μB, are 0.85 on O.", "energy_eV": {"HSE06": 1753.048}, "of_which_Kumagai_Oba_correction_eV": 0.194}, {"method": "HSE06", "charge": 1, "stable_for_fermi_levels_eV": [0.67, 1.19], "net_spin_μB": 0, "structure": "One O lies between the sites, with 1 O at 1.45 Å, 2 Zr at 2.28 to 2.50 Å and 1 Mg at 2.38 Å. One Mg lies 0.47 Å from a 7-fold site of Zr, with 6 O at 2.02 to 2.38 Å and 1 Cl at 2.37 Å. One Cl lies 0.79 Å from a 3-fold site of O, with 1 Mg at 2.37 Å, 3 Zr at 2.54 to 3.13 Å and 8 O at 2.66 to 3.08 Å. A 3-fold site of O is empty, 1.54 Å from the O, 2.39 Å from the Mg and 2.23 Å from the Cl.", "energy_eV": {"HSE06": 1753.3}, "of_which_Kumagai_Oba_correction_eV": 0.028, "nearest_atoms": ["O -0.03 -1.10 -0.84", "Mg 1.32 0.70 -0.08", "Cl -0.96 1.25 0.26", "O 0.01 -0.06 -1.85", "O 2.56 -0.51 -1.12", "O 2.02 2.23 -1.30", "O 1.87 -0.44 1.58", "O 1.62 2.20 1.40", "Zr -2.11 -1.98 0.23", "Zr 1.30 -1.58 -2.62", "Zr 0.51 -1.54 2.68", "O -1.22 -2.45 2.09", "Zr -2.18 3.47 0.50", "O -0.91 -3.51 -0.34", "Zr -1.77 1.10 -2.33", "O -0.42 -2.68 -3.02", "O -1.43 2.82 2.46", "O -0.73 0.02 3.24", "O -3.11 2.28 -1.25", "O -2.79 -0.47 -1.09", "O 1.98 -3.08 -1.26", "O 1.50 -3.07 1.36", "O -3.17 -0.38 1.56"], "next_state_found": {"method": "HSE06", "higher_by_eV": {"HSE06": 0.16}, "net_spin_μB": 0, "structure": "One Mg lies 0.53 Å from a 7-fold site of Zr, with 6 O at 1.97 to 2.51 Å and 1 Cl at 2.39 Å. One Cl lies between the sites, with 1 O at 1.65 Å, 1 Mg at 2.39 Å and 3 Zr at 2.81 to 3.18 Å. A 3-fold site of O is empty, 2.47 Å from the Mg and 1.52 Å from the Cl. Those two atoms are 2.39 Å apart."}}, {"method": "HSE06", "charge": 0, "stable_for_fermi_levels_eV": null, "net_spin_μB": 1, "structure": "One Cl lies 0.55 Å from a 3-fold site of O, with 1 Mg at 2.34 Å, 3 Zr at 2.49 to 3.26 Å and 8 O at 2.50 to 3.01 Å. One Mg lies 0.58 Å from a 7-fold site of Zr, with 5 O at 1.95 to 2.45 Å and 1 Cl at 2.34 Å. Those two atoms are 2.34 Å apart. Its largest moments, in μB, are 0.77 on O and 0.10 on Cl.", "energy_eV": {"HSE06": 1754.806}, "of_which_Kumagai_Oba_correction_eV": 0}, {"method": "HSE06", "charge": -1, "stable_for_fermi_levels_eV": [1.19, 5.18], "net_spin_μB": 0, "structure": "One Mg lies 0.56 Å from a 7-fold site of Zr, with 5 O at 1.95 to 2.25 Å and 1 Cl at 2.33 Å. One Cl lies 0.31 Å from a 3-fold site of O, with 1 Mg at 2.33 Å, 2 Zr at 2.46 to 2.53 Å and 9 O at 2.70 to 3.06 Å. Those two atoms are 2.33 Å apart.", "energy_eV": {"HSE06": 1755.688}, "of_which_Kumagai_Oba_correction_eV": 0.139, "nearest_atoms": ["Mg 0.56 0.95 -0.39", "Cl -0.56 -0.95 0.39", "O 1.69 2.21 -1.36", "O -1.26 1.73 -0.48", "O 1.21 2.00 1.32", "O -0.22 0.00 -2.19", "O 2.10 -0.56 -1.06", "Zr -2.66 -2.23 0.35", "Zr 0.11 -1.71 2.71", "O 1.72 -0.70 1.82", "O -1.70 -2.77 2.22", "O -1.33 -3.66 -0.34", "O -3.15 -0.67 -1.04"], "next_state_found": {"method": "HSE06", "higher_by_eV": {"HSE06": 0.35}, "net_spin_μB": 0, "structure": "One Cl lies 0.51 Å from a 3-fold site of O, with 1 Mg at 2.31 Å, 2 Zr at 2.44 to 2.57 Å and 8 O at 2.68 to 3.14 Å. One Mg lies 0.37 Å from a 7-fold site of Zr, with 6 O at 2.00 to 2.33 Å and 1 Cl at 2.31 Å. Those two atoms are 2.31 Å apart."}}, {"method": "HSE06", "charge": -2, "stable_for_fermi_levels_eV": [5.18, 5.21], "net_spin_μB": 1, "structure": "One Cl lies 0.35 Å from a 3-fold site of O, with 1 Mg at 2.35 Å, 2 Zr at 2.48 to 2.53 Å and 9 O at 2.72 to 3.11 Å. One Mg lies 0.53 Å from a 7-fold site of Zr, with 5 O at 1.96 to 2.25 Å and 1 Cl at 2.35 Å. Those two atoms are 2.35 Å apart. Its largest moments, in μB, are 0.36 on Zr.", "energy_eV": {"HSE06": 1760.87}, "of_which_Kumagai_Oba_correction_eV": 0.396, "nearest_atoms": ["Cl -0.56 0.97 0.36", "Mg 0.56 -0.97 -0.36", "O 1.68 -2.25 -1.34", "O -1.27 -1.76 -0.45", "O 1.22 -2.04 1.34", "O -0.21 -0.05 -2.19", "O 2.10 0.51 -1.05", "Zr -2.68 2.25 0.40", "Zr 0.10 1.67 2.70", "O 1.72 0.65 1.82", "O -1.71 2.75 2.25", "O -1.28 3.65 -0.36", "O -3.16 0.61 -1.04", "O 1.14 3.21 1.39"]}], "search": {"charges_tried": [-3, -2, -1, 0, 1, 2, 3, 4, 5, 6, 7], "r2SCAN_relaxations_in_the_small_cell": 674, "r2SCAN_relaxations_in_the_main_cell": 62, "HSE06_relaxations": 39}, "host_crystal": {"lattice": "relaxed in r²SCAN", "primitive_cell_Å": ["5.1540 0.0000 -0.0098", "0.0000 5.2256 0.0000", "-0.8618 0.0000 5.2606"], "atoms_Å": ["Zr 0.9036 0.2201 1.5249", "Zr 3.3885 5.0055 3.7259", "Zr 3.8195 2.8328 1.0956", "Zr 0.4727 2.3927 4.1552", "O -0.1904 3.8812 2.7459", "O 4.4826 1.3444 2.5049", "O 4.0516 1.2684 5.1352", "O 0.2405 3.9572 0.1156", "O 1.6574 0.8734 3.4432", "O 2.6348 4.3522 1.8076", "O 2.2039 3.4861 4.4379", "O 2.0883 1.7394 0.8129"], "static_permittivity_in_r2SCAN_xx_yy_zz": [22.5, 21.0, 16.8], "supercells": {"small": {"atoms": 72, "nearest_image_Å": 9.6}, "main": {"atoms": 144, "nearest_image_Å": 12.5, "matrix": [[-1, -2, -1], [1, -2, 1], [-2, 1, 1]], "k_point": [0.23, -0.23, 0.208]}, "large": {"atoms": 288, "nearest_image_Å": 16}}}, "notes_on_the_results": {"notes_with_values_in_HSE06_unless_they_name_another_method": ["Cl_O–Mg_Zr(+1) has more of the host's atoms off their sites than at -1, so its further carriers may be held by the rearranged host as much as by the defect.", "Cl_O–Mg_Zr(+2) has a state in which atoms of the host have joined or left their sites, which isn't counted, whether the host or a guest holds the further holes. It would lie under the less positive charges for a Fermi level below 0.94 eV.", "Cl_O(+3) has a state in which atoms of the host have joined or left their sites, which isn't counted, whether the host or a guest holds the further holes. It would lie under the less positive charges for a Fermi level below 0.82 eV. The state that is given lies 0.54 eV above it.", "Cl_O(+5) has a state in which atoms of the host have joined or left their sites, which isn't counted, whether the host or a guest holds the further holes. It would lie under the less positive charges for a Fermi level below 0.39 eV.", "Mg_Zr(+2) has more bonds between the host's anions than at -2, so its further holes may be held by the rearranged host as much as by the defect.", "Mg_Zr(+1) has more bonds between the host's anions than at -2, so its further holes may be held by the rearranged host as much as by the defect.", "Mg_Zr(+1) has a state in which atoms of the host have joined or left their sites to take the further holes, which isn't counted. It would lie under the less positive charges for a Fermi level below 0.91 eV. The state that is given lies 0.25 eV above it.", "Mg_Zr(+2) has a state in which atoms of the host have joined or left their sites to take the further holes, which isn't counted. It would lie under the less positive charges for a Fermi level below 0.95 eV. The state that is given lies 1.01 eV above it.", "In HSE06 the host traps a hole by itself, 0.17 eV from the band's edge, so a further one that a defect holds no more than 0.05 eV deeper isn't counted."]}, "run_times": ["search of many r²SCAN relaxations, four at a time, in the small cell, 15 runs (72 atoms): 747 to 2,041 s each on 16 vCPUs (AMD EPYC, Intel Xeon).", "r²SCAN relaxation, in the main cell, 71 runs: 39 to 409 s each on 8 vCPUs (AMD EPYC, Intel Xeon).", "HSE06 band edges, in the primitive cell (12 atoms): 15 s on 32 vCPUs (AMD EPYC).", "r²SCAN band edges, in the primitive cell, 2 runs (12 atoms): 4 to 33 s each on 32 vCPUs (AMD EPYC).", "HSE06 relaxation, in the main cell, 40 runs: 6 to 34 s each on one H100.", "r²SCAN relaxation, in the large cell, 6 runs: 4 to 9 s each on one H100.", "PBE0 relaxation, in the main cell, 6 runs: 6 to 11 s each on one H100.", "PBE0 band edges, in the primitive cell (12 atoms): 13 s on 32 vCPUs (AMD EPYC)."]}